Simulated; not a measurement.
{"formula": "AgNbO3", "space_group": "Pm-3m", "property": "phonon spectrum", "method": {"name": "harmonic phonons by finite displacements in r²SCAN", "program": "Our DFT code for the forces and phonopy 4.13 for the interpolation, with our own scripts for the force constants and sums", "known_error": "In our tests of r²SCAN, 11 of 136 crystals with a measured structure had an imaginary mode, and in 7 crystals whose lowest mode was at 20i to 73i cm⁻¹, VASP's lay within 9 cm⁻¹ of it."}, "notes": ["The force constants are from frozen waves at 6 distinct wavevectors, on a superlattice that is at least 13 Å across.", "The LO–TO splitting is from Born charges and ε∞ found by perturbation theory in our DFT code with r²SCAN.", "The optical frequencies at Γ are without the shift of the longitudinal modes.", "The zone's boundary is listed only where a wave doubles the cell.", "The dispersion's lines are in the reciprocal axes of the conventional cell, and run from Γ up to the wave that doubles the primitive cell. A point with * is interpolated, which is least sure for the lowest branches, and can make a real mode imaginary. At ζ = 0 the longitudinal modes have their shift for that direction.", "A negative frequency is an imaginary one.", "The remaining notes are on the crystal's structure and ground state.", "A real form can lie above another if it is made at high pressure or temperature. DFT can also misrank two forms, as r²SCAN puts rutile above anatase, and hcp Co above bcc.", "r²SCAN puts Cu's and Ag's filled d levels too high, so such a compound's gap is typically 0.8 to 1.5 eV too narrow, and can close."], "caution": "Some of these results are doubtful; see the notes after them.", "values": {"has_imaginary_modes": true, "most_imaginary_frequency_cm-1": -191, "most_imaginary_at": "Γ", "highest_frequency_cm-1": 933, "optical_frequencies_at_gamma_cm-1": [-191, -191, -191, 75, 75, 75, 149, 149, 149, 500, 500, 500], "highest_longitudinal_frequency_at_gamma_cm-1": 800, "frequencies_at_zone_boundary_cm-1": {"M": [-143, -95, 55, 55, 56, 217, 217, 273, 273, 372, 372, 406, 442, 537, 893], "R": [-138, -138, -138, 63, 63, 63, 341, 341, 341, 391, 391, 391, 497, 497, 933], "X": [-133, -133, 56, 56, 76, 76, 83, 177, 237, 276, 276, 434, 476, 476, 833]}, "dispersion_cm-1": {"(ζ, 0, 0)": {"ζ = 0": [-191, -191, 0, 0, 0, 74, 75, 75, 149, 149, 149, 370, 500, 500, 800], "ζ = 1/8*": [-173, -173, 32, 32, 55, 78, 78, 116, 154, 165, 165, 378, 498, 498, 816], "ζ = 1/4*": [-140, -140, 49, 49, 70, 83, 83, 165, 182, 206, 206, 398, 491, 491, 839], "ζ = 3/8*": [-130, -130, 54, 54, 79, 82, 82, 173, 223, 255, 255, 422, 481, 481, 840], "ζ = 1/2": [-133, -133, 56, 56, 76, 76, 83, 177, 237, 276, 276, 434, 476, 476, 833]}, "(ζ, ζ, 0)": {"ζ = 0": [-191, -191, 0, 0, 0, 74, 75, 75, 149, 149, 149, 370, 500, 500, 800], "ζ = 1/8*": [-156, -95, 46, 51, 59, 85, 117, 121, 147, 176, 190, 381, 495, 510, 817], "ζ = 1/4": [-111, 49, 57, 62, 79, 163, 178, 180, 225, 242, 274, 400, 479, 530, 852], "ζ = 3/8*": [-104, -103, 54, 57, 58, 208, 208, 242, 261, 338, 344, 407, 456, 539, 881], "ζ = 1/2": [-143, -95, 55, 55, 56, 217, 217, 273, 273, 372, 372, 406, 442, 537, 893]}, "(ζ, ζ, ζ)": {"ζ = 0": [-191, -191, 0, 0, 0, 74, 75, 75, 149, 149, 149, 370, 500, 500, 800], "ζ = 1/8*": [-76, -76, 54, 54, 59, 116, 116, 136, 138, 205, 205, 383, 507, 507, 821], "ζ = 1/4*": [54, 54, 55, 75, 98, 98, 222, 222, 239, 311, 311, 397, 518, 518, 879], "ζ = 3/8*": [-107, -85, -85, 59, 61, 61, 306, 306, 310, 374, 374, 397, 508, 508, 925], "ζ = 1/2": [-138, -138, -138, 63, 63, 63, 341, 341, 341, 391, 391, 391, 497, 497, 933]}}, "density_of_states": {"bin_width_cm-1": 50, "percent_of_modes": [3, 22, 8, 7, 7, 8, 7, 5, 5, 6, 7, 0, 0, 0, 0, 0, 2, 4, 1], "percent_imaginary": 8.7}, "mean_frequency_cm-1": null, "zero_point_energy_meV_per_atom": null, "vibrational_entropy_J_per_K_mol_atoms": null, "isochoric_heat_capacity_J_per_K_mol_atoms": null}, "structure": {"cell": {"a": 3.961}, "sites": [["Ag", "1a", 0, 0, 0], ["Nb", "1b", 0.5, 0.5, 0.5], ["O", "3c", 0, 0.5, 0.5]], "relaxed_in": "r²SCAN", "starting_structure": "a calculated one from the Materials Project"}, "ground_state": {"method": "r²SCAN", "program": "our DFT code", "energy_above_hull_meV_per_atom": 45, "magnetic_order": "none"}, "notes_on_the_results": {"notes": ["There are imaginary modes at 6 of the 6 wavevectors that were calculated. The lowest calculated mode is 191i cm⁻¹ at Γ. It has 69% of its kinetic energy on O and 30% on Nb. O moves furthest. So the crystal would distort at 0 K, unless zero-point motion prevents it. Heat can make such a structure stable, which harmonic phonons can't show.", "The sums over the modes don't count as values, since they need every mode to be real. With every imaginary mode, which is 8.7% of all, taken as a real one of the same size, the sums over the zone give a mean frequency of 268 cm⁻¹, a zero-point energy of 49.8 meV per atom, and at 298 K an entropy of 30.3 and a heat capacity of 20.9 J/(K·mol of atoms). The lowest gap in the spectrum runs from 434 to 442 cm⁻¹.", "The remaining notes are on the crystal's structure and ground state.", "The crystal lies 45 meV per atom above another structure of this formula, one built by analogy in space group C2/m.", "Another structure of this formula, a measured one (COD 1100916) in space group Pbcm, lies 29 meV per atom below the crystal."]}, "run_times": {"this_property": ["Our DFT code, r²SCAN single point, 10 runs: from 7 s (5 atoms, 8×8×8 k-mesh) to 35 s (10 atoms, 256 k-points) on 4 vCPUs (AMD EPYC), summing to 3.8 min.", "Our DFT code, r²SCAN single point, 6 runs (20 atoms, 128 k-points): 14 to 21 s each on 16 vCPUs (AMD EPYC), summing to 1.7 min.", "Our DFT code, r²SCAN DFPT permittivity and Born charges with their ground state (5 atoms, 256 k-points, further k-points of its own for the field's response): 12 s on 4 vCPUs (AMD EPYC).", "phonopy, phonon spectrum and thermal properties from given force constants (5 atoms): 2 s on 4 vCPUs (AMD EPYC).", "phonopy, phonon density of states from given force constants (5 atoms): 2 s on 4 vCPUs (AMD EPYC).", "phonopy, phonon dispersion from given force constants (5 atoms): 2 s on 4 vCPUs (AMD EPYC).", "Together these used 44 vCPU-minutes."]}}